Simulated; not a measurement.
{"material": "amorphous SiO₂/largely crystalline HfO₂ with an oxide layer of 75% Lu and 25% Ba", "family": "dipole layers between amorphous silica and largely crystalline hafnia", "design": {"dopant": "Lu", "codopant": "Ba", "share": 25}, "added_cations_1e14_per_cm2": {"Ba": 1.81, "Lu": 5.44}, "method": "Learned potentials made this structure. NEP89 quenched the two films, and PET-MAD relaxed them, and then, with every mass set to 25 u, melted the middle of the stack at 5000 K, held it at 3200 K for 4.5 ps, cooled it to 1400 K in 9 ps and then to 100 K, and relaxed it. r²SCAN at 500 eV (PAW, Γ point, dipole correction) then relaxed it for up to 12 steps, towards 0.12 eV/Å. Atoms tagged 0 stayed where the potentials put them, and those tagged 2 moved as one body. The undoped stacks' and crystalline oxides' values were calculated beforehand in the DFT code, with the same PAW files. A threshold shift is the vacuum step of a blank, which is the same stack with a layer of HfO₂, less this stack's.", "check_against_measurements": "This method missed its check: for six elements, differences between mean shifts were 0.32 V off, where 0.25 was allowed and predicting no change gives 0.44. That supports a large change's direction, and not its size. The other quantities are unchecked. No measured shift was compared for Ba. No measured shift was compared for Lu.", "limits": "There is no silicon channel, gate metal or fixed charge, and the layer was put at the interface by hand. The potentials have no explicit long-range electrostatics. PET-MAD's energies favour large dipoles more than r²SCAN's do, so it probably exaggerates differences between layers. The slab's free faces can set its gap. The melt's height is fixed by an assumed volume for each oxide, which the added thickness mostly repeats.", "note": "This is one small glass. Its step scatters from glass to glass by 0.6 to 1.2 V, depending on the layer, so only the mean of many is a prediction. A state's shares are as the DFT code divides it among the atoms, and another division would give other shares.", "zero_of_the_shifts": "The blank only adds HfO₂ to HfO₂, which should shift nothing, yet its vacuum step lies 0.26 ± 0.05 V from that of the stack with no layer, for an unknown cause. So the zero of these shifts is unsure by about that much, and those from the blank were mostly more negative than the measured ones.", "threshold_shift_of_all_cells_V": {"mean": -0.548, "standard_error": 0.073, "cells": 128, "mean_from_the_stack_with_no_layer": -0.284}, "r2SCAN": {"vacuum_step_hafnia_less_silica_eV": -1.149, "slab_gap_eV": 4.297, "highest_filled_state_shares": {"O": 0.88, "Si": 0.02, "Hf": 0.01, "Lu": 0.09, "Ba": 0.0}, "lowest_empty_state_shares": {"O": 0.39, "Si": 0.0, "Hf": 0.61, "Lu": 0.0, "Ba": 0.0}, "threshold_shift_V": -0.854, "largest_force_left_eV_per_angstrom": 0.101, "dopants": {"Ba": {"effective_coordination_number": 6.61, "oxygen_bond_angstrom": 2.786, "share_of_its_oxygens_on_Si": 0.8, "share_of_its_oxygens_on_Hf": 0.2}, "Lu": {"effective_coordination_number": 5.44, "oxygen_bond_angstrom": 2.199, "share_of_its_oxygens_on_Si": 0.46, "share_of_its_oxygens_on_Hf": 0.61}}, "Si_O_Si_bridges": 43, "oxygens_on_one_Si": 11, "O_O_bonds": 0}, "structure_from_the_learned_potentials": {"cell_angstrom": [10.5, 10.5, 30.0], "elements": "O O Si O Si Si Si O O O O Si O O O O O O O Si O Si O Si O Si Si O O Si O Si O O O O O Si O O Si O Si Si O O Si O O O O Si Si O O O Si O Si O O O O O O O O Si O Si Si O Hf O O Hf O Hf O O Hf O Hf O O O O O Hf Hf O O Hf O O O O Hf O O Hf O O O O O O O Hf Hf O O O O Hf O Hf O Hf Hf O O Hf Hf Hf O O Hf O O Hf O Hf O O O O Hf O Hf O O O O O O Lu Ba Lu O O O Lu O O O Lu Ba O O Lu O Lu", "tags": "0111000110110110100101010110110110111100010001011111101100011000100111012211111112222121122112112121121111221221212222211222112122222111221121211111111111111111111", "positions_angstrom": [[1.367, 3.552, 9.32], [1.868, 5.062, 11.455], [6.664, 5.212, 9.929], [4.715, 4.109, 12.67], [2.68, 0.043, 7.525], [1.785, 3.06, 7.824], [7.221, 2.867, 6.209], [4.515, 0.309, 14.819], [8.955, 8.929, 11.26], [1.906, 1.447, 7.757], [6.466, 8.9, 11.569], [1.034, 8.181, 13.824], [5.672, 4.278, 8.912], [1.05, 9.88, 17.154], [6.958, 6.793, 18.649], [3.459, 10.0, 8.871], [3.426, 1.654, 12.904], [0.466, 3.497, 6.899], [2.461, 7.602, 8.85], [3.27, 1.37, 14.479], [6.526, 1.433, 5.808], [0.989, 0.78, 16.326], [8.234, 2.994, 7.561], [7.622, 9.786, 10.837], [9.153, 5.465, 6.831], [5.329, 7.725, 11.621], [6.197, 0.549, 15.118], [6.089, 9.77, 7.042], [7.85, 0.75, 11.343], [7.348, 1.721, 12.601], [8.081, 5.749, 9.149], [0.026, 8.632, 11.04], [0.887, 2.735, 11.88], [5.876, 3.805, 6.422], [1.92, 0.624, 14.965], [0.097, 7.004, 10.887], [5.876, 6.456, 10.721], [1.864, 3.517, 10.851], [10.291, 7.312, 8.144], [7.688, 7.738, 7.619], [4.943, 3.433, 7.732], [6.391, 9.485, 15.566], [8.811, 6.591, 7.952], [9.366, 3.856, 6.679], [3.839, 0.305, 6.377], [3.915, 8.261, 10.991], [5.399, 0.698, 6.774], [3.388, 2.956, 10.767], [9.824, 4.789, 12.163], [6.694, 5.441, 13.996], [10.363, 8.486, 14.858], [0.514, 5.847, 11.92], [6.36, 4.387, 12.844], [5.242, 8.067, 8.832], [7.032, 4.413, 11.327], [3.431, 2.76, 15.215], [3.756, 8.474, 9.403], [8.5, 3.417, 5.289], [6.584, 8.789, 8.209], [5.808, 1.927, 11.741], [0.819, 6.585, 13.34], [1.533, 9.385, 7.228], [3.312, 3.668, 7.522], [7.314, 9.8, 9.258], [8.922, 2.338, 12.759], [0.505, 9.265, 9.621], [5.182, 1.82, 7.964], [10.178, 3.307, 12.882], [6.835, 3.039, 13.645], [4.389, 2.603, 12.001], [1.046, 8.33, 8.407], [0.843, 9.01, 12.395], [8.443, 9.62, 23.176], [4.945, 0.555, 24.704], [10.237, 9.19, 19.159], [1.33, 0.07, 19.214], [4.92, 4.56, 16.675], [8.414, 5.208, 18.956], [6.366, 1.765, 16.115], [1.664, 1.738, 17.501], [10.424, 2.87, 20.563], [10.191, 5.487, 22.895], [1.439, 4.368, 23.18], [3.193, 0.232, 22.892], [3.192, 5.479, 22.886], [6.955, 1.31, 19.522], [10.193, 0.237, 22.884], [9.89, 1.237, 19.493], [1.503, 5.487, 19.024], [6.693, 6.955, 24.277], [1.441, 0.554, 24.705], [3.241, 9.759, 19.192], [5.028, 0.295, 19.647], [1.439, 2.996, 24.655], [2.883, 6.967, 18.69], [10.28, 4.062, 18.952], [4.938, 2.997, 24.658], [6.867, 8.245, 17.169], [3.191, 2.953, 22.698], [8.262, 7.277, 16.247], [6.533, 3.002, 20.596], [8.44, 5.807, 24.711], [6.612, 4.285, 19.065], [1.482, 4.162, 20.984], [3.255, 4.372, 19.104], [4.898, 6.913, 20.407], [10.192, 8.21, 22.698], [6.692, 8.208, 22.694], [6.648, 7.846, 20.565], [10.193, 6.957, 24.283], [4.942, 5.806, 24.7], [1.426, 9.385, 21.001], [10.193, 2.961, 22.697], [8.358, 9.329, 20.973], [3.193, 6.952, 24.273], [3.192, 8.205, 22.69], [10.194, 1.704, 24.278], [6.694, 0.236, 22.887], [6.693, 1.702, 24.282], [3.35, 2.926, 20.579], [4.929, 1.599, 21.136], [8.444, 0.554, 24.704], [1.442, 9.619, 23.176], [3.193, 1.702, 24.283], [10.168, 7.801, 20.6], [4.943, 4.152, 21.124], [8.442, 8.249, 24.65], [3.144, 8.058, 20.455], [4.942, 8.247, 24.648], [8.444, 2.996, 24.652], [4.942, 4.364, 23.18], [6.693, 5.483, 22.888], [8.443, 4.371, 23.182], [8.44, 6.674, 20.663], [8.483, 3.81, 20.878], [6.438, 9.291, 19.03], [1.445, 8.247, 24.649], [4.944, 9.618, 23.176], [4.956, 9.336, 21.103], [8.411, 10.414, 19.237], [1.444, 5.806, 24.706], [1.686, 1.674, 20.432], [6.687, 2.957, 22.701], [1.401, 6.812, 20.704], [10.078, 1.461, 16.066], [8.428, 9.629, 17.431], [3.355, 3.158, 17.297], [8.061, 7.646, 13.758], [6.716, 3.875, 15.823], [7.04, 0.554, 13.741], [4.093, 1.907, 18.846], [5.039, 7.47, 16.667], [10.361, 3.518, 16.502], [2.478, 8.124, 14.501], [1.648, 4.705, 17.018], [5.112, 7.522, 13.201], [10.051, 8.274, 17.021], [2.902, 5.202, 14.519], [8.447, 4.396, 17.003], [0.233, 3.69, 14.356], [4.852, 5.894, 18.388], [10.182, 6.635, 18.615], [4.447, 8.53, 14.938]]}, "structure_after_r2SCAN": {"cell_angstrom": [10.5, 10.5, 30.0], "elements": "O O Si O Si Si Si O O O O Si O O O O O O O Si O Si O Si O Si Si O O Si O Si O O O O O Si O O Si O Si Si O O Si O O O O Si Si O O O Si O Si O O O O O O O O Si O Si Si O Hf O O Hf O Hf O O Hf O Hf O O O O O Hf Hf O O Hf O O O O Hf O O Hf O O O O O O O Hf Hf O O O O Hf O Hf O Hf Hf O O Hf Hf Hf O O Hf O O Hf O Hf O O O O Hf O Hf O O O O O O Lu Ba Lu O O O Lu O O O Lu Ba O O Lu O Lu", "tags": "0111000110110110100101010110110110111100010001011111101100011000100111012211111112222121122112112121121111221221212222211222112122222111221121211111111111111111111", "positions_angstrom": [[1.367, 3.552, 9.32], [2.079, 4.922, 11.416], [6.688, 5.176, 9.906], [4.812, 3.851, 12.518], [2.68, 0.043, 7.525], [1.785, 3.06, 7.824], [7.221, 2.867, 6.209], [4.682, 0.1, 14.69], [8.984, 8.646, 11.157], [1.906, 1.447, 7.757], [6.515, 8.802, 11.549], [1.153, 8.027, 13.705], [5.672, 4.278, 8.912], [1.265, 9.583, 16.905], [7.213, 6.472, 18.443], [3.459, 10.0, 8.871], [3.661, 1.317, 12.654], [0.466, 3.497, 6.899], [2.461, 7.602, 8.85], [3.433, 1.114, 14.234], [6.526, 1.433, 5.808], [1.179, 0.482, 16.074], [8.234, 2.994, 7.561], [7.707, 9.628, 10.811], [9.153, 5.465, 6.831], [5.356, 7.648, 11.587], [6.359, 0.316, 14.989], [6.089, 9.77, 7.042], [8.116, 0.552, 11.314], [7.522, 1.55, 12.495], [8.081, 5.749, 9.149], [0.088, 8.495, 10.986], [1.081, 2.57, 11.82], [5.876, 3.805, 6.422], [2.092, 0.339, 14.698], [0.289, 6.882, 10.771], [5.868, 6.386, 10.674], [2.019, 3.387, 10.788], [10.291, 7.312, 8.144], [7.688, 7.738, 7.619], [4.943, 3.433, 7.732], [6.546, 9.254, 15.444], [8.811, 6.591, 7.952], [9.366, 3.856, 6.679], [3.839, 0.305, 6.377], [3.945, 8.238, 10.987], [5.399, 0.698, 6.774], [3.511, 2.762, 10.597], [10.014, 4.636, 11.989], [6.739, 5.206, 13.932], [10.454, 8.323, 14.697], [0.696, 5.712, 11.796], [6.426, 4.182, 12.75], [5.242, 8.067, 8.832], [7.118, 4.35, 11.261], [3.538, 2.523, 14.945], [3.756, 8.474, 9.403], [8.5, 3.417, 5.289], [6.584, 8.789, 8.209], [6.026, 1.761, 11.527], [0.946, 6.438, 13.222], [1.533, 9.385, 7.228], [3.312, 3.668, 7.522], [7.314, 9.8, 9.258], [9.057, 2.251, 12.655], [0.505, 9.265, 9.621], [5.182, 1.82, 7.964], [10.342, 3.173, 12.758], [6.938, 2.83, 13.517], [4.562, 2.358, 11.792], [1.046, 8.33, 8.407], [0.931, 8.888, 12.307], [8.7, 9.271, 22.928], [5.202, 0.206, 24.456], [10.489, 8.864, 18.919], [1.585, -0.256, 18.962], [5.113, 4.258, 16.477], [8.662, 4.88, 18.761], [6.533, 1.517, 16.006], [1.874, 1.437, 17.242], [10.679, 2.529, 20.324], [10.447, 5.139, 22.647], [1.695, 4.02, 22.932], [3.45, -0.117, 22.644], [3.448, 5.13, 22.638], [7.204, 0.974, 19.302], [10.45, -0.112, 22.636], [10.129, 0.906, 19.264], [1.754, 5.153, 18.826], [6.949, 6.606, 24.029], [1.697, 0.205, 24.457], [3.486, 9.428, 18.937], [5.281, -0.028, 19.412], [1.695, 2.647, 24.407], [3.127, 6.638, 18.469], [10.534, 3.729, 18.725], [5.194, 2.648, 24.411], [7.089, 7.934, 16.969], [3.447, 2.604, 22.45], [8.465, 6.953, 16.039], [6.784, 2.673, 20.346], [8.696, 5.458, 24.463], [6.857, 3.953, 18.817], [1.734, 3.824, 20.747], [3.504, 4.044, 18.877], [5.147, 6.593, 20.194], [10.448, 7.861, 22.45], [6.948, 7.86, 22.446], [6.903, 7.514, 20.337], [10.449, 6.609, 24.035], [5.199, 5.457, 24.452], [1.677, 9.057, 20.752], [10.45, 2.612, 22.449], [8.613, 8.992, 20.734], [3.449, 6.603, 24.025], [3.449, 7.856, 22.442], [10.45, 1.355, 24.03], [6.95, -0.113, 22.639], [6.95, 1.353, 24.034], [3.6, 2.586, 20.336], [5.171, 1.265, 20.896], [8.7, 0.205, 24.456], [1.698, 9.27, 22.928], [3.449, 1.353, 24.035], [10.421, 7.47, 20.364], [5.196, 3.813, 20.875], [8.698, 7.9, 24.402], [3.394, 7.736, 20.217], [5.198, 7.898, 24.4], [8.701, 2.647, 24.404], [5.198, 4.015, 22.932], [6.95, 5.134, 22.64], [8.699, 4.022, 22.934], [8.691, 6.34, 20.458], [8.732, 3.478, 20.635], [6.69, 8.968, 18.806], [1.701, 7.899, 24.401], [5.2, 9.269, 22.928], [5.201, 9.012, 20.857], [8.66, 10.087, 19.005], [1.701, 5.458, 24.458], [1.933, 1.352, 20.165], [6.944, 2.608, 22.453], [1.658, 6.484, 20.492], [10.278, 1.182, 15.816], [8.662, 9.306, 17.206], [3.58, 2.84, 17.057], [8.188, 7.324, 13.591], [6.926, 3.622, 15.683], [7.196, 0.372, 13.618], [4.328, 1.569, 18.596], [5.253, 7.157, 16.51], [10.604, 3.218, 16.351], [2.589, 7.95, 14.393], [1.893, 4.413, 16.816], [5.17, 7.346, 13.146], [10.266, 7.943, 16.816], [3.059, 5.022, 14.38], [8.697, 4.107, 16.818], [0.388, 3.566, 14.223], [5.098, 5.573, 18.186], [10.422, 6.301, 18.424], [4.55, 8.339, 14.904]]}, "run_times": ["melt and quench of 2 cells with the learned potential PET-MAD, 64 runs (163 atoms): 1,997 to 6,034 s each on 4 vCPUs (AMD EPYC, Intel Xeon).", "r²SCAN relaxation, 128 runs (163 atoms): 150 to 2,032 s each on 16 vCPUs (AMD EPYC, Intel Xeon).", "HSE06 single point, 4 runs (163 atoms): 460 to 1,134 s each on 16 vCPUs (AMD EPYC, Intel Xeon)."]}